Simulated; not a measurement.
{"formula": "GaAlN2", "space_group": "Pmc2_1", "property": "point defect", "of": {"defect": "N vacancy", "site": ["N", "2b", 0.5, 0.3404, 0.8712]}, "method": {"name": "r²SCAN supercell at one k-point, searched from several starting structures in PBEsol, corrected for its size, and set against HSE06's band edges", "program": "VASP 6.6.1, with our DFT code for the band edges and the permittivity, and pydefect 0.10.1 for the correction", "known_error": "Seven anion vacancies' levels were 0.6 eV from measured ones on average; formation energies were 0.5 eV off for Schottky and Frenkel pairs, nearly all in halides, and a like calculation of neutral oxygen vacancies was 0.8 eV off."}, "notes": ["The remaining notes are on the crystal's structure and ground state.", "The gap in r²SCAN is typically 20 to 30% too narrow, by our tests."], "caution": "Some of these results are doubtful; see the notes after them.", "structure": {"cell": {"a": 3.145, "b": 5.438, "c": 5.093}, "sites": [["Ga", "2a", 0, 0.1683, 0], ["Al", "2b", 0.5, 0.3342, 0.4995], ["N", "2a", 0, 0.1734, 0.385], ["N", "2b", 0.5, 0.3404, 0.8712]], "relaxed_in": "r²SCAN", "starting_structure": "an ordered model of a disordered alloy, made by putting other elements into a structure from the Materials Project or the Crystallography Open Database and relaxing it with the learned potential PET-OMat"}, "values": {"host_band_gap_eV": 4.38, "stable_charges": [3, 2, 1, 0, -1], "further_charges_may_be_stable": true, "transition_levels": [{"charges": "+3/+2", "above_valence_band_eV": 0.65, "below_conduction_band_eV": 3.73}, {"charges": "+2/+1", "above_valence_band_eV": 0.69, "below_conduction_band_eV": 3.69}, {"charges": "+1/0", "above_valence_band_eV": 3.7, "below_conduction_band_eV": 0.67}, {"charges": "0/-1", "above_valence_band_eV": 4.19, "below_conduction_band_eV": 0.19}], "formation_energy_with_fermi_level_at_valence_band_top_eV": {"+3": -1.19, "+2": -0.55, "+1": 0.14, "0": 3.84, "-1": 8.03, "-2": 12.87}, "formation_energy_with_fermi_level_in_mid_gap_eV": 2.33, "growth_for_these_energies": {"favours_the_defect": "most", "chemical_potentials_from_elements_at_0_K_eV": {"N": -1.31}, "in_equilibrium_with": ["elemental Ga", "solid AlN from the Materials Project"]}, "opposite_growth": {"chemical_potentials_from_elements_at_0_K_eV": {"N": -1.03}, "in_equilibrium_with": ["N₂ gas at 1000 K and 1 bar"], "adds_to_formation_energy_eV": 0.28}, "unpaired_electrons": {"+3": 0, "+2": 1, "+1": 0, "0": 1, "-1": 0}, "capture_of_a_carrier": {"charge_before": 2, "captures": "electron", "zero_phonon_line_eV": 3.69, "relaxation_energy_eV": 1.01, "mean_phonon_energy_meV": 46, "huang_rhys_factor": 22.0, "classical_barrier_to_nonradiative_capture_eV": 1.78, "emission_peak_if_radiative_eV": 2.68, "emission_width_at_300_K_eV": 0.6}}, "ground_state": {"method": "r²SCAN", "program": "our DFT code", "energy_above_hull_meV_per_atom": 3, "magnetic_order": "none"}, "notes_on_the_results": {"notes": ["Charges from +3 to −3 were calculated, in a supercell of 64 atoms whose images lie 9.8 Å apart. There, at one mean-value k-point, away from Γ, VASP relaxed 20 defect structures with PBEsol, and then, with r²SCAN, the best at each charge that the defect held. A relaxation stops, often at its first step in the second functional, once it is predicted to gain under 4 meV more in the first or 8 meV in the second, and that gain is counted. One that runs out of steps may have up to 50 meV left. The size correction (after Kumagai and Oba) uses a static permittivity of 8.6 to 9.7 by axis. Of two sites it is on the one that is lowest at a charge of +3, by 0.29 eV in PBEsol. Its other charges were started only there, and on another site its levels may differ.", "Aligned by the mean electrostatic potential, HSE06's valence-band top lies 0.62 eV below r²SCAN's, and its conduction-band bottom 0.20 eV above r²SCAN's, whose gap is 3.57 eV with the supercell's settings. Unless it is said below, a deep level stays put while those edges move, so its depth changes by that edge's shift.", "At a charge of +3, its 2 nearest Al (at first 1.89 Å away) move about 0.5 Å outwards, and its 2 nearest Ga (at first 1.94 Å away) move about 0.4 Å outwards. At a charge of +2, with one unpaired electron and 43% of the atoms' spin on two Ga and two N, its 2 nearest Al (at first 1.89 Å away) move about 0.3 Å outwards, and its 2 nearest Ga (at first 1.94 Å away) move about 0.15 Å outwards. At a charge of +1, its 2 nearest Al (at first 1.89 Å away) move about 0.15 Å outwards, and its 2 nearest Ga (at first 1.94 Å away) move about 0.05 Å inwards. At a charge of 0, with one unpaired electron and 67% of the atoms' spin on two Ga, two Al and three N, its 2 nearest Al (at first 1.89 Å away) move about 0.05 Å outwards, and its 2 nearest Ga (at first 1.94 Å away) move about 0.1 Å inwards. At a charge of −1, its 2 nearest Al (at first 1.89 Å away) move about 0.05 Å inwards, and its 2 nearest Ga (at first 1.94 Å away) move about 0.15 Å inwards.", "These energies put the crystal 3 meV per atom above its competing phases of other formulas, which is within the functional's error, so it is taken as level with them, which narrows the chemical potentials' range or fixes them.", "At a charge of +2 the defect can capture an electron from the conduction-band bottom, which frees 3.69 eV. The atoms then move, by 2.8 amu^½ Å in mass-weighted distance, and give 1.01 eV to phonons, so the emission peaks at 2.68 eV. Of that relaxation, 0.17 eV is the correction for the cell's size, mostly for the ions' polarisation beyond it. The motion and its forces are only those within the cell. By the forces that set off that motion, the phonons' mean energy is 46 meV, and so the Huang–Rhys factor is 22. That makes the band 0.51 eV wide at half its height in the cold, and 0.60 eV at 300 K. The two states' parabolas cross 1.8 eV up, which is the classical barrier to capture without light. Any error in HSE06's gap passes into these energies. Stiff modes rule the phonons' mean energy, so the Huang–Rhys factor is a lower bound. In our tests in GaN, this method's emission peaks were 0.15 to 0.9 eV too low.", "A separate search, for the crystal's doping limits, found this defect lower, with a formation energy at the valence-band top of 7.79 eV at a charge of −1, though perhaps on another site. So a stable charge or a level may be missing or wrong here.", "With the Fermi level at the valence-band top, the formation energy is 17.96 eV at a charge of −3. By these runs that charge is never stable, and in a larger cell the defect may not keep it.", "N₂ is taken as no richer than at 1000 K and 1 bar, and all else is at 0 K. With the Fermi level less than 0.40 eV above the valence-band top its energy is below zero, so it would form until it had pushed the Fermi level back.", "At a charge of −2, where it isn't stable, the last carriers may be the band's own, which only so small a cell holds near the defect. The size correction reaches 1.6 eV, so the energy at a charge of +3 is less sure. The level (0/−1) lies inside r²SCAN's own conduction band, and would leave the gap if it moved with that edge to HSE06's. The charge +2 is stable by only 0.02 eV, which is within this method's error, so it may not be stable at all. HSE06 often makes so wide a gap too narrow, by a few tenths of an eV or, in the widest, by over 2 eV, so levels may lie further from one edge or both than is given, and one just inside the true gap may be missed. The edges' error also passes into the formation energies of charged states, and of those with a shallow or localised carrier."]}, "run_times": {"this_property": ["Our DFT code, r²SCAN single point (8 atoms, 108 k-points): 5 s on 4 vCPUs (AMD EPYC).", "Our DFT code, HSE06 single point (8 atoms, 72 k-points): 9 s on 16 vCPUs (AMD EPYC).", "Our DFT code, r²SCAN single point with band energies (8 atoms, 250 k-points, bands at 4 k-points): 7 s on 4 vCPUs (AMD EPYC).", "Our DFT code, r²SCAN DFPT Γ-point phonons, permittivity and Born charges with their ground state (8 atoms, 108 k-points, further k-points of its own for the field's response): 10 s on 16 vCPUs (AMD EPYC).", "pydefect, finite-size charge corrections, 25 runs: 2 to 3 s each on 4 vCPUs (Intel Xeon), summing to 55 s.", "Its runs, timed or not, include those on the perfect crystal, and any on an element, but not those behind its hull of competing phases."]}}